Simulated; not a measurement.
{"subject": "Segregation of H as an interstitial to the Σ7 (321)[-111] symmetric tilt boundary of RuAl (CsCl type)", "series": ["Guests as interstitials at the Σ7 (321)[-111] symmetric tilt boundary of RuAl (CsCl type), in which the guest changes", "H as an interstitial at the grain boundaries of RuAl (CsCl type), in which the boundary changes"], "method": "Plane-wave PAW r²SCAN, at a cutoff of 510 eV, with no spin–orbit coupling, zero-point energy or entropy. The periodic cell has 180 sites and one guest for every 1.00 nm² of the boundary, 9.4 Å from its images. Its size is fixed, and its second boundary, whose atoms are held, is 12.2 Å away. The learned potential PET-MAD proposed forms at the boundary from 66 starts. r²SCAN relaxed 14 of those forms, mostly the likeliest to be lowest. The perfect crystal, in a cell of 128 sites, was searched likewise. Throughout, the perfect crystal included, the guest is an added atom. It may prefer another sort of site, which isn't compared here. A guest beside a vacancy wasn't tried, and a large one may lie lower there. Relaxations ran to 0.015 eV/Å, looser than the program's default, on 4 k-points with a Gaussian smearing of 0.25 eV. Each energy is a single point on 23 k-points, at a smearing of 0.15 eV, with a search for lower electronic states, extrapolated to no smearing. In those the program solves a few k-points and interpolates to the rest, which isn't its default, and the search's trials take a coarser mesh. The other cells' meshes are about as dense. The other methods are such single points on r²SCAN's lowest structures, scaled to their own volume of RuAl: PBEsol (480 eV, lengths × 0.9975) and RPBE (480 eV, lengths × 1.0131). Neighbours are an element's atoms up to 1.25 times as far as its nearest. A segregation energy is a form's energy less that of the guest's lowest form in the perfect crystal, so a negative one means that the boundary binds it. Whether the guest would dissolve or precipitate isn't tested.", "known_errors": "In our tests on 6 cases in conducting compounds, twice the area moved the lowest segregation energy by 0.03 eV on average (3% of the mean size, and at most 0.05 eV), and the change in the work of separation by 0.02 eV on average (2% of the mean size, and at most 0.03 eV). Harder searches on other potentials found a form over 0.05 eV lower, in the bulk or at the boundary, in 1 of 20 random cases, and on the faces in 1 of 20. The wider cells were of NiAl, RuAl and TiN, the searches were in those, ZrN and TaN, and neither had a silicide or an antisite. An added guest in a conducting compound has many forms. ", "lab_check": "Too few measurements could be compared to pass or fail our segregation energies in conducting compounds. Against the only one, a loosely measured free energy in NiAl, r²SCAN bound the guest too strongly, by 438% of the measured size.", "clean_boundary": {"method": "r²SCAN", "crystal": "CsCl type", "sigma": 7, "disorientation_deg": 38.21, "energy_J_m2": 1.542, "excess_volume_A": 0.24, "work_of_separation_J_m2": 3.82, "roomiest_hole_radius_A": 1.94, "roomiest_hole_radius_in_the_bulk_A": 1.67, "repeat_in_coincidence_cells": 1, "found_by": "A search of 764 trials on interatomic potentials, ranked by the learned PET-MAD, varied the grains' slide, the boundary's number of atoms and its repeat, at the crystal's composition. r²SCAN relaxed the lowest candidates, and this is the lowest of those that ended soundly, or the simplest that ties with it."}, "in_the_perfect_crystal": [{"form": "interstitial", "r²SCAN": {"nearest_site_of_the_clean_cell_A": 1.62, "guest_to_neighbours_A": {"Ru": [1.67, 1.67], "Al": [1.84, 1.84]}, "guest_Voronoi_volume_A3": 7.5, "largest_move_of_the_host_A": 0.12, "guest_Bader_charge_e": -0.55}}], "at_the_boundary": [{"form": "interstitial, 1.5 Å from the plane", "such_places_per_nm2": 3.0, "r²SCAN": {"nearest_site_of_the_clean_cell_A": 1.68, "guest_to_neighbours_A": {"Ru": [1.74, 1.76], "Al": [1.93, 2.14]}, "guest_Voronoi_volume_A3": 9.4, "largest_move_of_the_host_A": 0.24, "guest_Bader_charge_e": -0.43, "segregation_energy_eV": -0.45}}, {"form": "interstitial, 1.3 Å from the plane", "such_places_per_nm2": 3.0, "r²SCAN": {"nearest_site_of_the_clean_cell_A": 1.72, "guest_to_neighbours_A": {"Ru": [1.81, 1.89, 1.91], "Al": [1.99, 2.19]}, "guest_Voronoi_volume_A3": 9.1, "largest_move_of_the_host_A": 0.18, "guest_Bader_charge_e": -0.37, "segregation_energy_eV": -0.38}}, {"form": "interstitial, 0.9 Å from the plane", "such_places_per_nm2": 3.0, "r²SCAN": {"nearest_site_of_the_clean_cell_A": 1.84, "guest_to_neighbours_A": {"Ru": [1.85, 1.89, 2.04], "Al": [2.06, 2.12]}, "guest_Voronoi_volume_A3": 9.2, "largest_move_of_the_host_A": 0.22, "guest_Bader_charge_e": -0.38, "segregation_energy_eV": -0.36}}, {"form": "interstitial, 0.9 Å from the plane", "such_places_per_nm2": 3.0, "r²SCAN": {"nearest_site_of_the_clean_cell_A": 1.69, "guest_to_neighbours_A": {"Ru": [1.75, 1.76], "Al": [1.99, 2.05]}, "guest_Voronoi_volume_A3": 9.5, "largest_move_of_the_host_A": 0.21, "guest_Bader_charge_e": -0.44, "segregation_energy_eV": -0.35}}, {"form": "interstitial, 1.7 Å from the plane", "such_places_per_nm2": 3.0, "r²SCAN": {"nearest_site_of_the_clean_cell_A": 1.65, "guest_to_neighbours_A": {"Ru": [1.7, 1.8], "Al": [1.94, 2.27]}, "guest_Voronoi_volume_A3": 9.6, "largest_move_of_the_host_A": 0.21, "guest_Bader_charge_e": -0.38, "segregation_energy_eV": -0.35}}, {"form": "interstitial, on the plane", "such_places_per_nm2": 3.0, "r²SCAN": {"nearest_site_of_the_clean_cell_A": 1.74, "guest_to_neighbours_A": {"Ru": [1.79, 1.82, 1.83], "Al": [2.08, 2.15]}, "guest_Voronoi_volume_A3": 7.9, "largest_move_of_the_host_A": 0.09, "guest_Bader_charge_e": -0.37, "segregation_energy_eV": -0.3}}], "lowest_form": {"segregation_energy_eV": {"r²SCAN": -0.45, "PBEsol": -0.42, "RPBE": -0.4}, "agreement": "The methods agree on the sign. In r²SCAN, PBEsol and RPBE the boundary binds the guest. They span 0.05 eV, or 11% of the largest."}, "cohesion": {"method": "The cell is parted at the weakest cut that was found for the clean boundary (others may be as weak) by 13 Å of vacuum, with a dipole correction, and relaxed. The change in the work of separation is the guest's energy on the faces less that in its lowest form at the boundary (Rice and Wang's measure), so a positive one strengthens it and a negative one embrittles it. This is ideal brittle parting, with no plasticity, and it matters only as far as the guest gathers there. r²SCAN relaxed 12 of the potential's forms on the faces.", "lab_check": "Too few measurements could be compared to pass or fail our changes to cohesion in conducting compounds. r²SCAN had the right sign for 0 of 2 guests that mechanical tests find to strengthen NiAl's boundaries, or for 2 of 2 with the guest left where the cut finds it. No other compound was checked.", "doubts": ["Some of these results are doubtful; see the notes after them."], "with_the_guest_in_its_lowest_form_on_or_just_under_either_face": {"form": "added, in the outermost plane of a face that ends in Al and Ru", "r²SCAN": {"guest_to_neighbours_A": {"Ru": [1.78, 1.82], "Al": [2.06]}, "largest_move_of_the_host_A": 0.07, "guest_Bader_charge_e": -0.37, "change_in_work_function_eV": -0.02, "segregation_energy_eV": -1.05}, "change_in_work_of_separation_eV_per_guest": {"r²SCAN": -0.61, "PBEsol": -0.62, "RPBE": -0.61}, "at_this_coverage": {"r²SCAN": {"J_m2": -0.1, "percent_of_the_clean_work": -2.6}}, "agreement": "The methods agree on the sign. In r²SCAN, PBEsol and RPBE it lowers the work of separation of the boundary. They span 0.01 eV, or 2% of the largest."}, "with_the_guest_left_where_that_cut_finds_it": {"form": "added, in the outermost plane of a face that ends in Al and Ru", "r²SCAN": {"guest_to_neighbours_A": {"Ru": [1.78, 1.82], "Al": [2.06]}, "largest_move_of_the_host_A": 0.07, "guest_Bader_charge_e": -0.37, "change_in_work_function_eV": -0.02, "segregation_energy_eV": -1.05}, "change_in_work_of_separation_eV_per_guest": {"r²SCAN": -0.61, "PBEsol": -0.62, "RPBE": -0.61}, "at_this_coverage": {"r²SCAN": {"J_m2": -0.1, "percent_of_the_clean_work": -2.6}}, "agreement": "The methods agree on the sign. In r²SCAN, PBEsol and RPBE it lowers the work of this parting, which isn't the easiest. They span 0.01 eV, or 2% of the largest."}, "notes_on_the_results": {"doubts": ["In r²SCAN, on the faces, the cell without the guest is magnetic, which may be an artefact."]}}, "structure": {"about": "The lowest form at the boundary, relaxed in r²SCAN, in Å, from the guest outwards. The boundary is normal to z.", "cell": [[8.611, -6.444, 0.0], [6.889, 6.444, 0.0], [0.0, 0.0, 24.395]], "atoms": "H 0.00 0.00 0.00; Ru -1.24 0.16 1.20; Ru 0.47 -1.66 -0.35; Al 1.40 0.12 1.33; Al -0.36 0.30 -2.09; Ru 0.31 2.43 0.56; Al -2.16 -1.66 -0.24; Ru 2.23 0.34 -1.79; Al -0.44 -2.18 2.10; Ru -1.20 2.67 -1.54; Al -2.32 2.42 0.66; Ru -2.94 0.34 -1.75; Al 3.02 -1.64 -0.25; Al 1.41 2.73 -1.61; Al -0.49 1.95 2.96; Ru 0.59 -1.88 -2.99; Ru 0.43 -0.35 3.67; Ru 2.16 -2.18 2.09; Al 2.85 2.41 0.66; Al -3.82 0.12 1.23; Al -0.32 -3.70 -1.61; Al -2.03 -1.87 -3.03; Ru 2.10 1.95 2.94; Ru 3.96 0.16 1.17; Al 1.13 -4.03 0.65; Al -2.13 -0.34 3.65; Ru -3.01 -2.18 2.10; Ru -1.42 -4.04 0.55; Ru 0.45 2.20 -3.78; Ru 2.22 -3.74 -1.55; Ru -3.07 1.93 2.93; Ru -1.17 -0.08 -4.52; Al 1.44 -0.06 -4.50; Al 3.15 -1.87 -3.03; Al 3.04 -0.34 3.64; Al -0.42 4.79 -0.24; Al -3.76 2.73 -1.60; Al -2.15 2.19 -3.84; Ru -1.29 4.27 2.09; Al 1.28 4.28 2.10; Ru -4.70 -1.69 -0.34; Ru 3.95 2.68 -1.55; Al 4.81 0.30 -1.89; Al 3.01 2.19 -3.85; Al 1.28 -2.65 4.48; Ru -1.31 -2.65 4.48; Ru 0.38 -4.51 2.93; Ru -4.87 2.41 0.55; Al -0.31 4.57 -3.01; Al 4.73 -2.18 2.10; Al 1.23 1.49 5.33; Ru -1.34 1.49 5.32; Ru -4.59 -1.85 -2.95; Ru -1.28 -4.26 -3.76; Al -3.73 -0.06 -4.49; Al -5.52 0.32 -1.87; Al 4.68 1.95 2.95; Al -0.36 -2.40 -5.35; Al 1.29 -4.26 -3.84; Ru 0.41 3.80 4.48; Ru 5.64 -1.70 -0.34; Ru -4.73 -0.34 3.65; Ru 4.01 -0.07 -4.48; Al -0.43 -0.81 6.04; Al -2.17 3.79 4.48; Ru 2.23 -2.38 -5.35; Ru 0.50 -6.10 -1.74; Ru -4.72 2.19 -3.76; Al -0.39 1.76 -6.18; Ru 2.15 -0.80 6.04; Ru 3.86 -2.65 4.48; Ru -6.38 0.16 1.17; Al -3.89 -2.64 4.49; Ru -2.94 -2.38 -5.35; Al 6.54 0.12 1.22; Al -5.66 1.94 2.96; Ru 5.60 -0.34 3.65; Ru 3.83 1.49 5.32; Ru 5.75 -1.86 -2.95; Ru 2.20 1.75 -6.17; Al -3.93 1.49 5.32; Ru -3.02 -0.80 6.05; Ru -1.22 4.06 -5.34; Al 1.36 4.05 -5.35; Ru 0.52 -0.54 -6.90; Ru -2.97 1.75 -6.17; Al -2.06 -0.54 -6.91; Al -0.49 -4.96 5.32; Ru 0.40 -3.11 6.87; Ru 2.11 -4.96 5.32; Al 4.81 -2.40 -5.34; Al 3.12 -0.53 -6.89; Al -0.45 3.35 6.87; Al 4.74 -0.81 6.03; Ru -6.32 -0.07 -4.46; Ru 0.48 -4.70 -6.17; Ru 0.34 1.01 7.74; Al -2.17 -3.10 6.86; Ru 2.12 3.33 6.87; Al 6.61 -0.06 -4.48; Al 4.78 1.76 -6.17; Al 2.99 -3.10 6.86; Al -2.26 1.00 7.72; Al -7.30 -0.33 3.63; Ru -3.04 3.33 6.86; Al -5.60 -0.81 6.03; Al 2.91 1.00 7.72; Ru -1.23 -2.85 -7.73; Ru -4.65 -0.53 -6.89; Al 1.35 -2.85 -7.73; Ru -1.29 5.65 6.04; Al -5.56 1.76 -6.17; Ru 0.49 3.60 -7.73; Al 1.36 -1.25 8.37; Ru -1.25 -1.24 8.45; Ru -1.26 1.30 -8.56; Al 1.31 1.29 -8.58; Al -2.09 3.60 -7.73; Ru 5.69 -0.54 -6.89; Al -3.81 -2.84 -7.73; Al -0.33 5.91 -6.88; Ru 3.94 -2.84 -7.73; Ru -4.83 1.01 7.74; Al -3.81 -1.25 8.37; Al -0.33 -0.99 -9.26; Ru 3.92 -1.24 8.45; Al -3.86 1.29 -8.58; Ru 3.91 1.30 -8.56; Al 1.18 -5.44 7.72; Ru 5.50 1.01 7.74; Ru 2.25 -0.98 -9.28; Al 1.22 2.80 9.18; Ru -1.39 2.79 9.25; Ru -2.92 -0.98 -9.28; Al -0.50 -3.64 9.18; Ru 0.47 5.21 8.45; Al -0.41 -5.15 -8.58; Al -2.09 5.20 8.37; Ru 2.05 -3.66 9.25; Ru 2.19 -5.14 -8.56; Ru 3.78 2.79 9.25; Al -0.44 0.65 10.35; Al -3.94 2.80 9.18; Al 4.84 -0.99 -9.25; Al -0.38 3.14 -10.11; Ru 0.47 -3.30 -10.12; Ru 2.15 0.61 10.47; Ru 0.38 -1.75 10.65; Al -5.49 -0.99 -9.25; Ru 2.19 3.14 -10.12; Ru -1.19 5.47 -9.28; Al -2.10 -3.31 -10.11; Ru -3.02 0.61 10.47; Al -2.24 -1.79 10.59; Ru -2.97 3.14 -10.11; Al 3.07 -3.31 -10.11; Ru 0.39 0.81 -11.03; Al 2.93 -1.79 10.59; Al -2.19 0.84 -10.98; Al 4.73 0.65 10.35; Al 2.97 0.84 -10.98; Al -0.51 4.66 10.59; Al 1.49 -1.45 -11.55; Al -5.60 0.65 10.35; Ru -4.78 -1.75 10.65; Ru -1.12 -1.44 -11.66; Ru 0.43 -5.83 10.47; Ru -4.78 0.81 -11.03; Ru 5.55 -1.75 10.65; Al -3.68 -1.45 -11.55; Ru -1.29 2.65 11.86; Al 1.32 2.61 11.95; Ru 5.55 0.81 -11.03; Al 1.25 -5.60 -10.98; Ru 4.04 -1.44 -11.66; Al -0.40 -3.83 11.95; Ru 2.15 -3.80 11.86; Ru 0.60 5.00 -11.66; Al -1.95 5.00 -11.55; Ru 3.88 2.65 11.86; Al -3.84 2.61 11.95"}, "run_times": ["relaxations with the learned potential PET-MAD, which propose the guest's sites, 3 runs (128 to 180 atoms): 80 to 512 s each on 16 vCPUs (AMD EPYC).", "r²SCAN relaxation, 25 runs (128 to 181 atoms): 104 to 790 s each on 8 vCPUs (AMD EPYC, Intel Xeon).", "r²SCAN single point, with a search for lower electronic states, in the DFT code, 11 runs (128 to 181 atoms): 37 to 58 s each on one H200.", "r²SCAN single point, with a search for lower electronic states, in the DFT code (129 atoms): 34 s on one H100.", "PBEsol stresses of the perfect crystal, for its lattice, in the DFT code (2 atoms): 5 s on 16 vCPUs (AMD EPYC).", "PBEsol single point, with a search for lower electronic states, in the DFT code, 7 runs (128 to 181 atoms): 20 to 33 s each on one H200.", "RPBE stresses of the perfect crystal, for its lattice, in the DFT code (2 atoms): 5 s on 16 vCPUs (AMD EPYC).", "RPBE single point, with a search for lower electronic states, in the DFT code, 2 runs (128 to 129 atoms): 24 s each on one H100.", "r²SCAN single point, with a search for lower electronic states, in the DFT code (180 atoms): 1,148 s on 16 vCPUs (AMD EPYC).", "RPBE single point, with a search for lower electronic states, in the DFT code, 5 runs (180 to 181 atoms): 24 to 49 s each on one H200.", "r²SCAN relaxation, 14 runs (180 to 181 atoms): 26 to 60 s each on one H200."]}